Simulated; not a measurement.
{"formula": "TmAgS2", "space_group": "I4_1md", "property": "lattice thermal conductivity", "of": {"temperature_K": 300}, "method": {"name": "harmonic phonons by finite displacements in r²SCAN", "program": "Our DFT code for the forces and phonopy 4.13 for the interpolation, with our own scripts for the force constants and sums", "known_error": "In our tests of r²SCAN, 11 of 136 crystals with a measured structure had an imaginary mode, and in 7 crystals whose lowest mode was at 20i to 73i cm⁻¹, VASP's lay within 9 cm⁻¹ of it."}, "notes": ["Wavevectors q are in the reciprocal axes of the conventional cell.", "Our tests of these vibrations against measurement had no crystal with a partly filled 4f shell in the core.", "The remaining notes are on the crystal's structure and ground state.", "A real form can lie above another if it is made at high pressure or temperature. DFT can also misrank two forms, as r²SCAN puts rutile above anatase, and hcp Co above bcc.", "Tm is calculated as trivalent, with its 4f electrons held in the core, so their moment and levels are left out. Its PAW file is pslibrary's, regenerated with an added f projector that was set by agreement with VASP.", "Tm's empty 4f level may really lie below the conduction band, and narrow the gap.", "r²SCAN puts Cu's and Ag's filled d levels too high, so such a compound's gap is typically 0.6 to 1.1 eV too narrow, and can close."], "structure": {"cell": {"a": 5.354, "c": 11.871}, "sites": [["Ag", "4a", 0, 0, 0], ["Tm", "4a", 0, 0, 0.4624], ["S", "4a", 0, 0, 0.233], ["S", "4a", 0, 0, 0.6876]], "relaxed_in": "r²SCAN", "starting_structure": "a calculated one from the Materials Project"}, "values": {"conductivity_W_per_m_K": null}, "ground_state": {"method": "r²SCAN", "program": "our DFT code", "energy_above_hull_meV_per_atom": 18, "magnetic_order_without_4f_moments": "none"}, "notes_on_the_results": {"notes": ["No conductivity was calculated, since the Boltzmann equation needs every phonon to be real.", "There are imaginary modes at 1 of the 4 wavevectors that were calculated. The lowest calculated mode is 65i cm⁻¹ at q = (1/2, 1/2, 0). It has 93% of its kinetic energy on S, and moves the atoms mostly perpendicular to c. S moves furthest. So the crystal would distort at 0 K, unless zero-point motion prevents it. Heat can make such a structure stable, which harmonic phonons can't show.", "The remaining notes are on the crystal's structure and ground state.", "The crystal lies 18 meV per atom above another structure of this formula, one built by analogy in space group Pnma."]}, "run_times": {"this_property": ["Our DFT code, r²SCAN single point, 11 runs (8 atoms, 128 k-points): 18 to 42 s each on 4 vCPUs (AMD EPYC), summing to 6.0 min.", "Our DFT code, r²SCAN single point, 26 runs (16 atoms, 64 k-points): 9 to 20 s each on 16 vCPUs (AMD EPYC), summing to 6.5 min.", "Our DFT code, r²SCAN DFPT permittivity and Born charges with their ground state (8 atoms, 5×5×5 k-mesh, 6×6×6 k-mesh for the field's response in a reduced basis, 8×8×8 k-mesh for the sum of the electric susceptibility): 67 s on 16 vCPUs (AMD EPYC).", "phonopy, phonon spectrum and thermal properties from given force constants (8 atoms): 2 s on 4 vCPUs (AMD EPYC).", "phonopy, phonon density of states from given force constants (8 atoms): 2 s on 4 vCPUs (AMD EPYC).", "Together these used 2.4 vCPU-hours."]}}